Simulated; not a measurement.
{"formula": "Hf2Pt2AlBi", "space_group": "I-42d", "property": "effective masses", "method": {"name": "r²SCAN without spin–orbit coupling or phonons, as the bare bands' conductivity masses, averaged over each edge's carriers at 300 K", "program": "The DFT code and BoltzTraP2 26.3.1", "known_error": "In our tests against HSE06 with spin–orbit coupling, r²SCAN's mean masses were 8% off for the electrons of 12 semiconductors and 13% off for the holes of nine, which were mostly too light."}, "notes": ["A carrier's mass is the harmonic mean over directions.", "The distance to the next band is the least at one k-point, among the states within 0.1 eV of the edge.", "Spin–orbit coupling on its heavy atoms can change the masses markedly.", "The remaining notes are on the crystal's structure and ground state.", "In an intermetallic compound, boride, carbide or silicide of a transition metal, the gap in r²SCAN can be too wide as well as too narrow.", "With spin–orbit coupling a gap in r²SCAN is usually too narrow, so it needn't be nearer the real one than the gap without."], "structure": {"cell": {"a": 6.335, "c": 12.632}, "sites": [["Hf", "8c", 0, 0, 0.245], ["Pt", "8d", 0.2301, 0.25, 0.125], ["Al", "4a", 0, 0, 0], ["Bi", "4b", 0, 0, 0.5]], "relaxed_in": "r²SCAN", "starting_structure": "a calculated one from the Open Quantum Materials Database"}, "values": {"electron_mass_mₑ": 0.69, "electron_masses_by_direction_mₑ": {"in the ab plane": 0.6, "along c": 0.98}, "electron_density_of_states_mass_mₑ": 0.7, "effective_density_of_conduction_states_at_300_K_per_cm3": 1.5e+19, "conduction_bottom_at": "Γ", "distance_to_the_next_conduction_band_eV": 0.47, "hole_mass_mₑ": 0.98, "hole_masses_by_direction_mₑ": {"in the ab plane": 0.97, "along c": 0.98}, "hole_density_of_states_mass_mₑ": 3.3, "effective_density_of_valence_states_at_300_K_per_cm3": 1.5e+20, "valence_top_at": "Γ", "distance_to_the_next_valence_band_eV": 0.0}, "ground_state": {"method": "r²SCAN", "program": "dft", "energy_above_hull_meV_per_atom": 0, "magnetic_order": "none"}, "run_times": {"this_property": ["r²SCAN single point with band energies (12 atoms, 5×5×5 k-mesh, bands at 27 k-points): 25 s on 4 vCPUs (AMD EPYC).", "r²SCAN single point with band energies, 5 runs (12 atoms, 5×5×5 k-mesh): from 25 s (bands at 155 k-points) to 52 s (bands at 320 k-points) on 16 vCPUs (AMD EPYC), summing to 3.2 min.", "BoltzTraP2, band interpolation and Boltzmann transport (12 atoms, 8 bands, 658 irreducible k-points): 16 s on 4 vCPUs (AMD EPYC).", "Together these used 54 vCPU-minutes."]}}